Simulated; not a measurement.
{"formula": "Ag3PO4", "space_group": "R3c", "property": "lattice thermal conductivity", "of": {"temperature_K": 300}, "method": {"name": "the phonons' Boltzmann equation with three-phonon, four-phonon and isotope scattering, and wave-like tunnelling between branches, on forces from r²SCAN", "program": "The DFT code, phono3py 4.13 and FourPhonon 1.3, with our own scripts for the force constants", "known_error": "In our tests near 300 K, some in PBEsol, crystals that were too anharmonic for this method or had imaginary modes came out at 0.3 to 4 times the measured value."}, "notes": ["The crystal is taken as perfectly ordered, and any mixing of its elements on one kind of site, as in a solid solution, would usually lower the conductivity, and greatly if their masses differ widely.", "Wavevectors q are in the reciprocal axes of the conventional cell.", "The remaining notes are on the crystal's structure and ground state.", "r²SCAN puts Cu's and Ag's filled d levels too high, so such a compound's gap is typically 0.8 to 1.5 eV too narrow, and can close."], "caution": "Some of these results are doubtful; see the notes after them.", "structure": {"cell": {"a": 8.51, "c": 10.457}, "sites": [["Ag", "18b", 0.0337, 0.2652, 0], ["P", "6a", 0, 0, 0.2318], ["O", "6a", 0, 0, 0.0815], ["O", "18b", 0.087, 0.1984, 0.2785]], "relaxed_in": "r²SCAN", "starting_structure": "a calculated one from the Alexandria database"}, "values": {"conductivity_W_per_m_K": null}, "ground_state": {"method": "r²SCAN", "program": "dft", "energy_above_hull_meV_per_atom": 10, "magnetic_order": "none"}, "notes_on_the_results": {"notes": ["The conductivity isn't settled, since at 300 K the calculated widths of its phonons are on average 14.4% of their frequencies, and we trust this perturbation theory only up to 8%. The fitted force constants give no imaginary phonon.", "The solution itself came to 0.75 W/(m K), as a mean over directions. That and the figures below may be far off, and count as no values. In our tests, crystals that were too anharmonic mostly came out at 0.4 to 0.9 times their measured conductivities, but CuI at 4 times. The force constants were fitted to the forces in 86 randomly displaced supercells, with Born charges found by perturbation theory with r²SCAN.", "By direction, the solution came to 0.70 W/(m K) in the plane of a and b, and 0.85 along c.", "The heat capacity is 2.34 MJ/(m³ K). In displacements as large as classical thermal motion's, the cubic forces are 18% of the harmonic ones. The strongest bonds set that figure, which says little of a loosely held atom. Over all the modes, most of which carry little heat, the phonons' widths are on average 14.4% of their frequencies. Four-phonon collisions make 28% of the scattering of those that carry the heat.", "Half of the heat is carried by phonons below 46 cm⁻¹, and nine tenths below 220, in a spectrum that reaches 1029 and whose widest gap runs from 568 to 882. Half is carried by free paths of over 0.77 nm, in modes that hold 8.0% of the heat capacity. Half is carried by phonons that are faster than 1.2 km/s, and half by those that live longer than 0.94 ps. These medians follow whichever modes still carry the heat, so more scattering can raise them.", "By frequency, in steps of 50 cm⁻¹ from zero, the shares of the heat are 53, 17, 8, 9, 6, 1, 0, 0 and 2%, with 4% above 450. By branch, counted from the lowest at each wavevector, the first 6 carry 20, 16, 6, 4, 4 and 3%, and the other 42 together 47%.", "These are the 8 modes with the largest shares of the heat on this mesh of 375 wavevectors, each with its number of equivalent wavevectors, its frequency, speed and lifetime, and their joint share: branch 2 at q = (1/5, 0, 1/5), ×6, 13 cm⁻¹, 1.2 km/s, 12 ps, 2.8%; branch 1 at q = (1/5, 0, 0), ×6, 11 cm⁻¹, 1.6 km/s, 5.1 ps, 2.8%; branch 1 at q = (1/5, 0, 1/5), ×6, 10 cm⁻¹, 1.2 km/s, 10 ps, 2.5%; branch 2 at q = (1/5, 0, 0), ×6, 14 cm⁻¹, 1.6 km/s, 4.5 ps, 2.5%; branch 3 at q = (0, 0, 1/5), ×2, 23 cm⁻¹, 3.3 km/s, 3.6 ps, 2.0%; branch 1 at q = (0, 1/5, 1/5), ×6, 17 cm⁻¹, 1.5 km/s, 3.8 ps, 1.5%; branch 1 at q = (1/5, 1/5, 1/5), ×12, 20 cm⁻¹, 1.3 km/s, 2.9 ps, 1.4%; branch 1 at q = (1/5, 0, 2/5), ×6, 18 cm⁻¹, 1.5 km/s, 4.1 ps, 1.3%. The modes nearest Γ also stand for the longer waves that the mesh misses, so their shares, and those of the lowest frequencies, depend on the mesh. The four-phonon rates are sampled at random, so the lifetime and share of a mode that is scattered mostly that way can be far off.", "It would be 17% higher without four-phonon scattering, the same with one isotope of each element, and the same by relaxation times, which treat every collision as resisting the flow. Tunnelling between modes gives 63% of it, or 0.47 W/(m K), which is left out of the shares of the heat above. Our own correction for the longest sound waves, which phono3py's mesh samples poorly, gives 3% of the conductivity. In grains of 100 nm, whose walls scatter every phonon, it is 0.74 W/(m K), or 99% as much. That includes 0.47 W/(m K) of tunnelling, which was calculated again with the walls' scattering added to the modes' widths. Of the heat in those grains, tunnelling aside, half is carried below 47 cm⁻¹ and nine tenths below 222, and the lowest three branches carry 40%. With tunnelling, the conductivity within such a grain is 0.70 W/(m K) along a, 0.70 along b and 0.84 along c. Tunnelling isn't calculated again for the mean values without four-phonon scattering and with one isotope of each element, but is held at 0.47 W/(m K).", "By the fitted force constants, the lowest optical mode at Γ is 30 cm⁻¹, with 92% of its kinetic energy on Ag; and the lowest mode of the waves that double the cell, at q = (1/2, 0, 1/2), is 25 cm⁻¹, with 96% of its kinetic energy on Ag. Under 40 cm⁻¹ the fit can be off by tens of cm⁻¹, and can hide a weak instability. A mode can be low because its atoms are heavy, so these shares needn't show which atom is held most loosely.", "At 300 K its phonons are strongly damped. Heat then also shifts their frequencies, which is left out, and can change the value by a third or more.", "A separate calculation of its harmonic spectrum, by frozen waves, found no imaginary mode at its own wavevectors.", "The remaining notes are on the crystal's structure and ground state.", "The crystal lies 10 meV per atom above another structure of this formula, one built by analogy with a form of Ag₃VO₄, in space group C2/c."]}, "run_times": {"this_property": ["Drawing of randomly displaced supercells: 2 s on 4 vCPUs (AMD EPYC).", "r²SCAN single point, 80 runs: from 8 s (48 atoms, 9 k-points) to 45 s (80 atoms, 18 k-points) on 16 vCPUs (AMD EPYC), summing to 23 min.", "r²SCAN single point, 10 runs (48 atoms, 2×2×2 k-mesh): 19 to 24 s each on 4 vCPUs (AMD EPYC), summing to 3.6 min.", "r²SCAN DFPT permittivity and Born charges with their ground state (16 atoms, 108 k-points, further k-points of its own for the field's response): 48 s on 16 vCPUs (AMD EPYC).", "phono3py and FourPhonon, phonon Boltzmann transport with three-phonon scattering and randomly sampled four-phonon processes, after a fit of force constants to given forces (16 atoms, 375 three-phonon q-points): 4.3 min on 16 vCPUs (AMD EPYC).", "Together these used 7.7 vCPU-hours."]}}